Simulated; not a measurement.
{"formula": "RuBr3", "space_group": "P6_3/mcm", "property": "magnetic moments under pressure", "method": {"name": "r²SCAN+rVV10, from cells of slightly less and more volume with the shape and atoms relaxed, at 0 K", "program": "dft", "known_error": "In our tests of r²SCAN on three strongly magnetic metals, the net moment's fall with pressure was within 12% of the measured one in two of them, but three times too small in YFe₂, and in 29 crystals whose d ln m/d ln V was 1 or more, another meta-GGA found no magnetic order in half, and typically differed by a factor of two in the rest."}, "notes": ["Its molecules, chains or layers are only weakly bound to one another, so the modulus, and any slope per GPa, is rough.", "The remaining notes are on the crystal's structure and ground state.", "A measured crystal that otherwise matches it is reported with a distortion to a lower symmetry, which the calculated one lacks.", "Without a U, r²SCAN+rVV10 can turn an insulating oxide or halide with moments into a metal.", "r²SCAN+rVV10 can give a metal moments that are too large, or that the real one lacks, and can choose the wrong order."], "caution": "The crystal's structure or ground state is in some doubt; see the notes after the results.", "values": {"log_moment_slope_with_log_volume": 1.18, "hydrostatic_bulk_modulus_GPa": 17.9}, "measured": ["The measured bulk modulus is 14 GPa, at room temperature, by high-pressure x-ray diffraction, on a powder, for the crystal whose published structure has space group Pmmn (Shen et al., arXiv:2403.17085, 2024).", "A bulk modulus that is fitted to volumes under pressure depends on how fast the fit lets it rise with pressure, and can be off by several per cent. At room temperature it also tends to lie below its value at 0 K.", "Measured on RuBr3 (alpha, rhombohedral honeycomb layered, R-3): bulk modulus 19.8 GPa (300 K, high-pressure synchrotron powder XRD)."], "structure": {"cell": {"a": 6.435, "c": 5.809}, "sites": [["Ru", "2b", 0, 0, 0], ["Br", "6g", 0.3154, 0, 0.25]], "relaxed_in": "r²SCAN+rVV10", "starting_structure": "a calculated one from the Materials Project"}, "ground_state": {"method": "r²SCAN+rVV10", "program": "dft", "energy_above_hull_meV_per_atom": 0, "magnetic_order": "ferromagnetic", "kind_of_order_is_decided_in_this_method": false}, "notes_on_the_results": {"notes": ["With 2% less and more volume (steps of 0.02 in ln V), and the shape and atoms relaxed, in the same magnetic order, the pressure changes by +0.40 and −0.32 GPa, which is a bulk modulus of 17.9 GPa. Each 1% of volume changes a by 0.45% and c by 0.09%.", "The integral of the spin density's size, which is 0.08 μB per atom, changes by −2.29% when squeezed and by +2.43% when stretched, so d ln m/d ln V is 1.18. The net moment changes by −0.007 and +0.007 μB per formula unit.", "The remaining notes are on the crystal's structure and ground state.", "The magnetic order is undecided, since a rougher run with opposed spins, which are slight within the atomic spheres, ended near or below parallel spins and wasn't followed up."]}, "run_times": {"this_property": ["r²SCAN+rVV10 relaxation in a fixed cell, 7 runs (8 atoms, 576 k-points, spin-polarised): from 7 s (1 step) to 31 s (3 steps) on 16 vCPUs (AMD EPYC), summing to 1.9 min."]}}